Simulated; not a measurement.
{"formula": "Li3BaSr2BiSb2", "space_group": "Amm2", "property": "band gap", "method": {"name": "HSE06, without phonons or spin–orbit coupling, but for the values that name the coupling", "program": "dft", "known_error": "In our tests on 56 compounds of Tl, Pb or Bi, HSE06 without spin–orbit coupling missed the measured gap by 0.5 eV on average, and was usually too wide."}, "notes": ["The change that spin–orbit coupling makes to the gap is from HSE06 made self-consistent with it.", "In our tests on 16 gaps under 4 eV, HSE06 with the coupling was 0.2 eV narrower than measured on average, and it can be 1 eV narrower in an ionic crystal."], "structure": {"cell": {"a": 4.838, "b": 13.983, "c": 7.932}, "sites": [["Li", "2a", 0, 0, 0], ["Li", "4d", 0, 0.1228, 0.3518], ["Ba", "2b", 0.5, 0, 0.6662], ["Sr", "4e", 0.5, 0.2127, 0.0227], ["Bi", "2b", 0.5, 0, 0.2262], ["Sb", "4d", 0, 0.1726, 0.7359]], "relaxed_in": "r²SCAN+rVV10", "starting_structure": "a calculated one from the Open Quantum Materials Database"}, "values": {"band_gap_eV": 1.36, "gap_type": "direct", "valence_top_at": "Γ", "conduction_bottom_at": "Γ", "least_direct_gap_eV": 1.36, "band_gap_with_spin_orbit_eV": 1.01, "least_direct_gap_with_spin_orbit_eV": 1.01}, "ground_state": {"method": "r²SCAN+rVV10", "program": "dft", "energy_above_hull_meV_per_atom": 42, "band_gap_eV": 1.17, "band_gap_with_spin_orbit_eV": 0.87, "magnetic_order": "none"}, "run_times": {"this_property": ["HSE06 single point with band energies (9 atoms, 60 k-points, bands at 2 k-points): 30 s on 16 vCPUs (Intel Xeon).", "HSE06 single point (9 atoms, 24 k-points): 10 s on 16 vCPUs (Intel Xeon).", "HSE06+SOC single point (9 atoms, 24 k-points): 1.7 min on 16 vCPUs (Intel Xeon).", "Together these used 38 vCPU-minutes."]}}